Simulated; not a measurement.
{"formula": "RbSm2CuSe4", "space_group": "Cmcm", "property": "electric field gradients and quadrupole couplings", "method": {"name": "r²SCAN+rVV10", "program": "our DFT code", "known_error": "In our tests on 74 crystals, 83 quadrupole couplings of various elements lay typically 10% from the measured ones, and within 25% four times in five, though small ones can be far off."}, "notes": ["The gradients are for atoms at rest. Vzz is the tensor's principal value of largest size. A coupling is the size of eQVzz/h, for the isotope's tabulated quadrupole moment Q (Stone, IAEA, INDC(NDS)-0833, 2021). A site's number counts its element's sites in the structure's order.", "Any hyperfine field from the 4f moments of Sm is left out.", "The remaining notes are on the crystal's structure and ground state.", "Sm is calculated as trivalent, with its 4f electrons held in the core, so their moment and levels are left out. Its PAW file is pslibrary's, regenerated with an added f projector that was set by agreement with VASP.", "Sm's empty 4f level may really lie below the conduction band, and narrow the gap.", "r²SCAN+rVV10 puts Cu's and Ag's filled d levels too high, so such a compound's gap is typically 0.6 to 1.1 eV too narrow, and can close."], "caution": "Some of these results are doubtful; see the notes after them.", "structure": {"cell": {"a": 4.165, "b": 14.339, "c": 14.424}, "sites": [["Rb", "4c", 0, 0.1086, 0.25], ["Sm", "8f", 0, 0.3652, 0.0628], ["Cu", "4c", 0, 0.838, 0.25], ["Se", "4a", 0, 0, 0], ["Se", "4c", 0, 0.43, 0.25], ["Se", "8f", 0, 0.2638, 0.6132]], "relaxed_in": "r²SCAN+rVV10", "starting_structure": "a measured one from the Crystallography Open Database"}, "values": {"sites": {"Rb": {"Vzz_1e21_V_per_m2": -1.3, "asymmetry": 0.87, "isotope": "87Rb", "quadrupole_coupling_size_MHz": 4.21, "highest_NQR_line_MHz": 2.35}, "Sm": {"Vzz_1e21_V_per_m2": null}, "Cu": {"Vzz_1e21_V_per_m2": -2.4, "asymmetry": 0.95, "Vzz_axis": "along a", "isotope": "63Cu", "quadrupole_coupling_size_MHz": 12.8, "highest_NQR_line_MHz": 7.3}, "Se1": {"Vzz_1e21_V_per_m2": -4.08, "asymmetry": 0.71}, "Se2": {"Vzz_1e21_V_per_m2": 10.9, "asymmetry": 0.42}, "Se3": {"Vzz_1e21_V_per_m2": 7.81, "asymmetry": 0.28}}}, "ground_state": {"method": "r²SCAN+rVV10", "program": "our DFT code", "energy_above_hull_meV_per_atom": 0, "magnetic_order_without_4f_moments": "none"}, "notes_on_the_results": {"notes": ["In 10²¹ V/m², Vzz comes out as +1.11 (asymmetry 0.38) at Sm. That isn't given as a value, since the 4f electrons are frozen as a round shell, which leaves out their own gradient.", "By Löwdin's projections, Cu's d orbitals hold 9.80 electrons, and dxy + dx²−y² − (dxz + dyz)/2 − dz² is −0.02, with z along the axis of Vzz. These counts move charge from anions to cations, so they compare only between sites with like neighbours, and to about 0.03 electron. A positive imbalance makes Vzz more positive, but uneven p orbitals, which aren't counted, often outweigh it.", "Where the asymmetry is near 1, Vzz's sign and axis say little."]}, "run_times": {"this_property": ["Our DFT code, r²SCAN+rVV10 single point with electric field gradients (16 atoms, 96 k-points): 18 s on 16 vCPUs (AMD EPYC).", "Our DFT code, r²SCAN+rVV10 single point (16 atoms, 96 k-points): 21 s on 16 vCPUs (AMD EPYC).", "Together these used 10 vCPU-minutes."]}}